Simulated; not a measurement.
{"formula": "Sc4V2Ge3C3", "space_group": "C2/c", "property": "Bader charges", "method": {"name": "r²SCAN, with Bader's analysis of the density", "program": "our DFT code", "known_error": "In our tests on over 100 crystals, our DFT code's and VASP's mean charges of an element differed by 0.01 e in the median, and by about 0.3 e at most, in perchlorates, where our DFT code's match a calculation with all the electrons."}, "notes": ["A Bader charge is not an oxidation state: in a salt it's usually smaller, and in an alloy it also counts how the atoms share the space.", "Our own script averages the atoms' charges, and gives any maximum of the density on a bond between two like atoms of a non-metal or metalloid to those atoms.", "Electrons between the atoms, as in an electride, count as an atom's unless the density has a maximum there."], "values": {"mean_charges_e": {"Sc": 1.61, "V": 1.33, "Ge": -1.06, "C": -1.98}, "mean_basin_volumes_Å3": {"Sc": 10.2, "V": 9.7, "Ge": 23.5, "C": 14.6}}, "structure": {"cell": {"a": 9.612, "b": 5.584, "c": 13.422, "beta": 104.17}, "sites": [["Sc", "8f", 0.1169, 0.0755, 0.0978], ["Sc", "8f", 0.2124, 0.0872, 0.4022], ["V", "8f", 0.0613, 0.4132, 0.9246], ["Ge", "4e", 0, 0.8518, 0.25], ["Ge", "8f", 0.1353, 0.4493, 0.2482], ["C", "4c", 0.25, 0.25, 0], ["C", "8f", 0.0762, 0.2711, 0.5001]], "relaxed_in": "r²SCAN", "starting_structure": "a calculated one from the Open Quantum Materials Database"}, "ground_state": {"method": "r²SCAN", "program": "our DFT code", "energy_above_hull_meV_per_atom": 28, "magnetic_order": "none"}, "run_times": {"this_property": ["Our DFT code, r²SCAN single point with Bader charges (24 atoms, 300 k-points): 47 s on 16 vCPUs (Intel Xeon)."]}}